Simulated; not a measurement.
{"material": "Ba(110) on TiAl-ended Ti₃AlN(001) (antiperovskite structure)", "family": "metal films on conducting carbides and nitrides", "design": {"metal": "Ba(110)", "substrate": "Ti3AlN(001):TiAl"}, "interface": "Ba(110) on TiAl-ended Ti₃AlN(001) (antiperovskite structure)", "metal_structure": "bcc", "model": "A clean film on a clean face, at 0 K. It is strained to a common cell with at least six of its atoms to a layer, and never to a smaller one or a multiple of that, even where the two lattices match, so it usually meets the face at many different sites. The work of adhesion is the work to part them, or twice the metal's surface energy if that is less. The contact angle follows from it by the Young–Dupré equation.", "method": "r²SCAN+rVV10 with PAW at 450 eV, in the DFT code. The learned potential PET-MAD searched for the face's reconstruction and the film's placing, and DFT relaxed the lowest that it found, with the ceramic's lower half held and the film's outer layers rigid. There is no dipole correction. Each material's crystal and surface energy, and an insulator's band edges, were calculated once beforehand, and aren't among this design's timed runs.", "check_against_measurements": {"summary": "The work of adhesion was compared with published wetting, mostly read at second hand (Samsonov 1980, Xiao 1996, Nicholas 1998, Frage 2002, and others). Nearly all is of liquid drops, whose works were divided by 0.78, the median ratio of the liquids' measured tensions to the calculated surface energies. Only six pairs on these crystals were scored, too few for a verdict. Changes between Ag, Cu, Co and Ni on TiN were 0.89 J/m² off, against 1.68 for predicting none. The one change of substrate was 2.7 J/m² off, against a single doubtful angle for Co on ZrN, so the least change is supported only for a change of metal. On TiN and TiC, Ag, Cu, Co and Sn came out 0.5 to 1.2 J/m² too high. Pairs that reacted in the laboratory or were disputed were left out, though some are allowed here, such as Co on TiC. The angle was not scored, and the height is unchecked. Those six are all on the rock salt structure. Two that were found later, Cu on Mo₂C and Ag on Ti₂SnC, were missed by 0.1 and 0.2 J/m². The second was calculated to wet fully, so its value is just twice silver's surface energy. The other structures are unchecked, as are films of Sb, Bi and compounds.", "properties": {"work of adhesion": {"bar": "missed, with an error in a change of 1.30 J/m² where at most 0.45 was allowed, on 4 independent changes where 8 were needed", "least_change_taken_as_resolved": "1.5 J/m²"}}}, "known_limit": "The work to part is the strained film's, while the metal's surface energy is the unstrained one. The contact angle, the cap on the work of adhesion and any interface energy therefore mix the two, and may be biased where the strain changes the film's area by over 5%, as it does in this cell. The size of that bias wasn't calculated.", "warnings": ["This face's ending names its highest atoms, or an ionic crystal's highest cation, which needn't make up its whole outer plane."], "work_of_adhesion_J_per_m2": 0.8, "work_to_part_J_per_m2": 1.34, "work_to_part_before_sides_relax_J_per_m2": 1.39, "work_to_part_by_PET_MAD_J_per_m2": 1.14, "given_back_as_sides_relax_J_per_m2": {"film": 0.02, "ceramic": 0.03}, "contact_angle_degrees": 0, "metal_surface_energy_J_per_m2": 0.4, "ceramic_surface_energy_mean_of_both_faces_J_per_m2": 2.02, "first_layer_above_highest_ceramic_atom_angstrom": 2.99, "first_layer_to_nearest_ceramic_atom": {"Ba–Ti": {"least_angstrom": 3.14, "mean_angstrom": 3.54, "film_atoms": 8, "film_atoms_near_the_least": 3, "near_means_within_angstrom": 0.35}, "Ba–Al": {"least_angstrom": 3.33, "mean_angstrom": 3.53, "film_atoms": 8, "film_atoms_near_the_least": 7, "near_means_within_angstrom": 0.35}, "Ba–N": {"least_angstrom": 5.1, "mean_angstrom": 5.38, "film_atoms": 8, "film_atoms_near_the_least": 5, "near_means_within_angstrom": 0.35}}, "in_the_top_angstrom_of_a_cell_of_the_bare_face": "1 Ti and 1 Al", "area_angstrom2": 134.8, "film_principal_strains": [0.0107, -0.0603], "angle_as_laid_between_film_shortest_in_plane_bond_and_face_shortest_repeat_degrees": 14.0, "k_mesh": [3, 2, 1], "crystals": ["Ti₃AlN is indexed in Pm-3m, with a = 4.105 Å, as DFT relaxed it. It started from the Materials Project's entry mp-10675, which PET-MAD relaxed first."], "structure_relaxed_by_PET_MAD": {"cell_angstrom": [[-8.209, 0.0, 0.0], [-4.105, -16.419, 0.0], [0.0, 0.0, 31.154]], "elements": ["Ti", "Ti", "Ti", "Ti", "Ti", "Ti", "Ti", "Ti", "Al", "Al", "Al", "Al", "Al", "Al", "Al", "Al", "Ti", "Ti", "Ti", "Ti", "Ti", "Ti", "Ti", "Ti", "Ti", "Ti", "Ti", "Ti", "Ti", "Ti", "Ti", "Ti", "N", "N", "N", "N", "N", "N", "N", "N", "Ti", "Ti", "Ti", "Ti", "Ti", "Ti", "Ti", "Ti", "Al", "Al", "Al", "Al", "Al", "Al", "Al", "Al", "Ti", "Ti", "Ti", "Ti", "Ti", "Ti", "Ti", "Ti", "Ti", "Ti", "Ti", "Ti", "Ti", "Ti", "Ti", "Ti", "N", "N", "N", "N", "N", "N", "N", "N", "Ba", "Ba", "Ba", "Ba", "Ba", "Ba", "Ba", "Ba", "Ba", "Ba", "Ba", "Ba", "Ba", "Ba", "Ba", "Ba", "Ba", "Ba", "Ba", "Ba", "Ba", "Ba", "Ba", "Ba", "Ba", "Ba", "Ba", "Ba", "Ba", "Ba", "Ba", "Ba"], "positions_angstrom": [[-6.227, -14.388, 11.811], [-6.195, -10.332, 11.765], [-6.12, -6.144, 11.753], [-10.217, -14.4, 11.851], [-10.266, -10.249, 11.843], [-2.045, -6.134, 11.834], [-2.094, -2.014, 11.83], [-6.077, -2.046, 11.815], [-8.197, -12.341, 11.721], [-8.152, -8.215, 11.882], [-8.208, -4.076, 11.892], [-4.085, -12.296, 11.866], [-4.125, -8.199, 11.857], [-4.129, -4.118, 11.744], [-4.108, -0.013, 11.657], [-8.211, 0.02, 11.828], [-6.132, -12.322, 9.76], [-6.158, -8.212, 9.781], [-6.182, -4.099, 9.762], [-10.286, -12.313, 9.778], [-2.042, -8.212, 9.816], [-2.02, -4.112, 9.793], [-2.02, -0.007, 9.754], [-6.19, 0.003, 9.753], [-8.216, -14.37, 9.726], [-8.212, -10.259, 9.77], [-8.215, -6.162, 9.8], [-4.105, -14.364, 9.806], [-4.097, -10.26, 9.79], [-4.101, -6.173, 9.761], [-4.11, -2.069, 9.731], [-8.216, -2.057, 9.809], [-6.156, -14.373, 9.772], [-6.152, -10.266, 9.749], [-6.159, -6.156, 9.744], [-10.266, -14.363, 9.789], [-10.257, -10.261, 9.786], [-2.051, -6.163, 9.783], [-2.055, -2.061, 9.78], [-6.165, -2.049, 9.773], [-6.157, -14.366, 7.698], [-6.157, -10.262, 7.698], [-6.157, -6.157, 7.698], [-10.262, -14.366, 7.698], [-10.262, -10.262, 7.698], [-2.052, -6.157, 7.698], [-2.052, -2.052, 7.698], [-6.157, -2.052, 7.698], [-8.209, -12.314, 7.698], [-8.209, -8.209, 7.698], [-8.209, -4.105, 7.698], [-4.105, -12.314, 7.698], [-4.105, -8.209, 7.698], [-4.105, -4.105, 7.698], [-4.105, 0.0, 7.698], [0.0, 0.0, 7.698], [-6.157, -12.314, 5.819], [-6.157, -8.209, 5.819], [-6.157, -4.104, 5.819], [-10.262, -12.314, 5.819], [-2.052, -8.209, 5.819], [-2.052, -4.104, 5.819], [-6.157, -16.419, 5.819], [-10.262, -16.419, 5.819], [-8.209, -14.366, 5.82], [-8.209, -10.262, 5.82], [-8.209, -6.157, 5.82], [-4.104, -14.366, 5.82], [-4.104, -10.262, 5.82], [-4.104, -6.157, 5.82], [-4.104, -2.052, 5.82], [-8.209, -2.052, 5.82], [-6.156, -14.366, 5.5], [-6.156, -10.261, 5.5], [-6.156, -6.157, 5.5], [-10.261, -14.366, 5.5], [-10.261, -10.261, 5.5], [-2.052, -6.157, 5.5], [-2.052, -2.052, 5.5], [-6.156, -2.052, 5.5], [-9.143, -12.03, 14.929], [-5.451, -9.932, 14.866], [-10.152, -7.978, 14.922], [-11.765, -18.14, 14.914], [-8.092, -16.111, 14.975], [-12.629, -14.109, 14.913], [-10.692, -22.214, 14.866], [-15.222, -20.257, 14.92], [-11.405, -10.984, 18.582], [-7.793, -8.924, 18.547], [-4.229, -6.914, 18.547], [-13.988, -17.15, 18.606], [-10.379, -15.094, 18.593], [-6.774, -12.998, 18.552], [-12.948, -21.268, 18.574], [-9.37, -19.226, 18.557], [-9.084, -12.007, 22.113], [-5.493, -9.954, 22.113], [-10.11, -7.902, 22.113], [-11.65, -18.164, 22.113], [-8.058, -16.112, 22.113], [-12.676, -14.059, 22.113], [-10.624, -22.268, 22.113], [-15.241, -20.216, 22.113], [-11.393, -10.981, 25.654], [-7.802, -8.928, 25.654], [-4.21, -6.876, 25.654], [-13.958, -17.138, 25.654], [-10.367, -15.085, 25.654], [-6.775, -13.033, 25.654], [-12.932, -21.242, 25.654], [-9.341, -19.19, 25.654]]}, "structure_relaxed_by_DFT": {"cell_angstrom": [[-8.209, 0.0, 0.0], [-4.105, -16.419, 0.0], [0.0, 0.0, 31.154]], "elements": ["Ti", "Ti", "Ti", "Ti", "Ti", "Ti", "Ti", "Ti", "Al", "Al", "Al", "Al", "Al", "Al", "Al", "Al", "Ti", "Ti", "Ti", "Ti", "Ti", "Ti", "Ti", "Ti", "Ti", "Ti", "Ti", "Ti", "Ti", "Ti", "Ti", "Ti", "N", "N", "N", "N", "N", "N", "N", "N", "Ti", "Ti", "Ti", "Ti", "Ti", "Ti", "Ti", "Ti", "Al", "Al", "Al", "Al", "Al", "Al", "Al", "Al", "Ti", "Ti", "Ti", "Ti", "Ti", "Ti", "Ti", "Ti", "Ti", "Ti", "Ti", "Ti", "Ti", "Ti", "Ti", "Ti", "N", "N", "N", "N", "N", "N", "N", "N", "Ba", "Ba", "Ba", "Ba", "Ba", "Ba", "Ba", "Ba", "Ba", "Ba", "Ba", "Ba", "Ba", "Ba", "Ba", "Ba", "Ba", "Ba", "Ba", "Ba", "Ba", "Ba", "Ba", "Ba", "Ba", "Ba", "Ba", "Ba", "Ba", "Ba", "Ba", "Ba"], "positions_angstrom": [[-6.233, -14.394, 11.764], [-6.242, -10.328, 11.739], [-6.066, -6.185, 11.745], [-10.223, -14.403, 11.807], [-10.259, -10.277, 11.812], [-2.089, -6.115, 11.797], [-2.081, -1.983, 11.796], [-6.078, -2.053, 11.771], [-8.18, -12.354, 11.689], [-8.166, -8.205, 11.836], [-8.205, -4.099, 11.864], [-4.112, -12.276, 11.811], [-4.11, -8.225, 11.807], [-4.143, -4.112, 11.719], [-4.117, -0.02, 11.624], [-8.218, 0.03, 11.793], [-6.147, -12.319, 9.719], [-6.163, -8.209, 9.736], [-6.18, -4.099, 9.734], [-10.281, -12.312, 9.747], [-2.042, -8.213, 9.779], [-2.025, -4.111, 9.767], [-2.036, -0.007, 9.711], [-6.179, 0.006, 9.713], [-8.214, -14.368, 9.696], [-8.204, -10.257, 9.734], [-8.21, -6.155, 9.763], [-4.103, -14.36, 9.769], [-4.096, -10.259, 9.751], [-4.104, -6.17, 9.731], [-4.109, -2.072, 9.707], [-8.216, -2.048, 9.773], [-6.158, -14.372, 9.749], [-6.147, -10.261, 9.734], [-6.161, -6.152, 9.736], [-10.261, -14.36, 9.766], [-10.251, -10.263, 9.768], [-2.051, -6.163, 9.762], [-2.06, -2.061, 9.763], [-6.165, -2.045, 9.751], [-6.157, -14.366, 7.698], [-6.157, -10.262, 7.698], [-6.157, -6.157, 7.698], [-10.262, -14.366, 7.698], [-10.262, -10.262, 7.698], [-2.052, -6.157, 7.698], [-2.052, -2.052, 7.698], [-6.157, -2.052, 7.698], [-8.209, -12.314, 7.698], [-8.209, -8.209, 7.698], [-8.209, -4.105, 7.698], [-4.105, -12.314, 7.698], [-4.105, -8.209, 7.698], [-4.105, -4.105, 7.698], [-4.105, 0.0, 7.698], [0.0, 0.0, 7.698], [-6.157, -12.314, 5.819], [-6.157, -8.209, 5.819], [-6.157, -4.104, 5.819], [-10.262, -12.314, 5.819], [-2.052, -8.209, 5.819], [-2.052, -4.104, 5.819], [-6.157, -16.419, 5.819], [-10.262, -16.419, 5.819], [-8.209, -14.366, 5.82], [-8.209, -10.262, 5.82], [-8.209, -6.157, 5.82], [-4.104, -14.366, 5.82], [-4.104, -10.262, 5.82], [-4.104, -6.157, 5.82], [-4.104, -2.052, 5.82], [-8.209, -2.052, 5.82], [-6.156, -14.366, 5.5], [-6.156, -10.261, 5.5], [-6.156, -6.157, 5.5], [-10.261, -14.366, 5.5], [-10.261, -10.261, 5.5], [-2.052, -6.157, 5.5], [-2.052, -2.052, 5.5], [-6.156, -2.052, 5.5], [-9.199, -12.033, 14.901], [-5.425, -9.948, 14.773], [-10.143, -7.963, 14.861], [-11.75, -18.121, 14.833], [-8.079, -16.102, 14.938], [-12.674, -14.108, 14.812], [-10.707, -22.159, 14.808], [-15.167, -20.249, 14.879], [-11.396, -10.984, 18.508], [-7.796, -8.9, 18.495], [-4.233, -6.914, 18.477], [-13.976, -17.135, 18.558], [-10.388, -15.102, 18.533], [-6.772, -12.991, 18.513], [-12.958, -21.245, 18.526], [-9.371, -19.237, 18.492], [-9.089, -12.009, 22.098], [-5.498, -9.957, 22.098], [-10.115, -7.904, 22.098], [-11.655, -18.166, 22.098], [-8.063, -16.114, 22.098], [-12.681, -14.062, 22.098], [-10.628, -22.271, 22.098], [-15.246, -20.219, 22.098], [-11.398, -10.983, 25.64], [-7.806, -8.931, 25.64], [-4.215, -6.878, 25.64], [-13.964, -17.14, 25.64], [-10.372, -15.088, 25.64], [-6.78, -13.035, 25.64], [-12.937, -21.245, 25.64], [-9.346, -19.192, 25.64]]}, "work_of_adhesion_is_capped": "The calculated work to part is larger than the metal's own work of cohesion, so the work of adhesion is the latter. The work to part is the interface's, and a margin of under about 0.1 J/m² doesn't settle which would break first.", "run_times": ["search of a film's placings with PET-MAD (112 atoms): 136 s on 16 vCPUs (AMD EPYC).", "r²SCAN+rVV10 relaxation of a slab, 5 runs (32 to 112 atoms): 32 to 364 s each on 16 vCPUs (AMD EPYC, Intel Xeon)."]}